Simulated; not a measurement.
{"formula": "Li3VO4", "space_group": "Pmn2_1", "property": "piezoelectric response", "method": {"name": "r²SCAN, from the Berry phases and stresses of strained cells, the Born charges and the vibrations at Γ, at 0 K", "program": "dft", "known_error": "In our tests of r²SCAN on three crystals like wurtzite, d₃₃ was 2 to 20% from the measured one, and a soft crystal's coefficients, or those whose electrons' and atoms' parts largely cancel, can be much further off."}, "notes": ["The coefficients are the independent ones of one domain, in Voigt's notation, with x along a and y in the plane of a and b. e is for a held strain, and d for a free crystal. Both change sign in the inverted crystal.", "The remaining notes are on the crystal's structure and ground state.", "In a chromate or an alkali metal's vanadate, the gap in r²SCAN can be too wide, as four were by 15 to 23% in our tests."], "values": {"largest_longitudinal_e_C_per_m2": 0.72, "largest_longitudinal_d_pC_per_N": 10.8, "largest_shear_d_pC_per_N": 12.8, "size_of_hydrostatic_d_pC_per_N": 1.9, "largest_longitudinal_g_mV_m_per_N": 145, "largest_thickness_coupling_k2_percent": 7.2, "largest_shear_thickness_coupling_k2_percent": 8.7, "largest_clamped_film_e31f_C_per_m2": 0.64, "largest_harvesting_figure_GPa": 5.9, "e_C_per_m2": {"e15": 0.15, "e24": 0.18, "e31": 0.33, "e32": 0.29, "e33": -0.72}, "d_pC_per_N": {"d15": 3.7, "d24": 5.2, "d31": 4.8, "d32": 4.2, "d33": -10.8}, "elastic_constants_GPa": {"C11": 125, "C12": 52.7, "C13": 45.1, "C22": 122, "C23": 43.6, "C33": 103, "C44": 35.5, "C55": 41.7, "C66": 35.2}}, "structure": {"cell": {"a": 6.286, "b": 5.413, "c": 4.923}, "sites": [["Li", "2a", 0, 0.1675, 0], ["Li", "4b", 0.2475, 0.3322, 0.4996], ["V", "2a", 0, 0.8303, 0.4907], ["O", "2a", 0, 0.1313, 0.5988], ["O", "2a", 0, 0.8274, 0.1436], ["O", "4b", 0.2247, 0.6802, 0.6005]], "relaxed_in": "r²SCAN", "starting_structure": "a measured one from the Crystallography Open Database"}, "ground_state": {"method": "r²SCAN", "program": "dft", "energy_above_hull_meV_per_atom": 0, "magnetic_order": "none"}, "notes_on_the_results": {"notes": ["The longitudinal e is largest in size along c, at −0.72 C/m². Of that, +0.59 comes from the electrons with the atoms held, and −1.31 from the atoms' shifts, to which the vibration at 801 cm⁻¹ (67% O and 31% V, by kinetic energy) gives −0.72.", "A plate's most nearly longitudinal thickness vibration has a coupling k² of up to 7.2%, with the plate's normal along c. Along it, the static permittivity with the cell held is 7.3, and the stiffness against stretching is 103 GPa. A shear thickness vibration's k² is up to 8.7%, with the normal along (x, y, z) = (0.54, 0.00, 0.84). Its motion is along (x, y, z) = (0.80, 0.00, −0.61), with an e of 0.45 C/m² in size and a stiffness at zero field of 34.8 GPa. The static permittivity along that normal is 7.0.", "In a film that its substrate holds in the plane, the transverse coefficient e₃₁,f, which is the charge on its faces for a stretch in the plane, is up to 0.64 C/m² in size, with the film's normal along c. With that normal, e₃₁,f is +0.64 C/m² for a stretch along (x, y, z) = (1.00, 0.00, 0.00), against +0.59 for one across that. Of the +0.64, −0.56 comes from the electrons with the atoms held, and +1.20 from the atoms' shifts. The harvesting figure e₃₁,f²/ε is up to 5.9 GPa, with the normal along c, where the film's relative permittivity is 7.8.", "In size, the largest longitudinal d is 10.8 pC/N, along c. The largest voltage coefficient g of a plate with electrodes on its faces, which is d over the free crystal's permittivity, both along its normal, is 145 mV m/N, along c. The largest shear coefficient of any cut is 12.8 pC/N in size, with the field along (x, y, z) = (0.55, 0.00, 0.84), and the shear in a plane that contains the field. The hydrostatic coefficient, which is the polarisation that an equal pressure on all sides gives, is 1.9 pC/N in size. For a field along the polar axis, in whichever sense gives the larger result, the least of the three principal strain coefficients is −4.8 pC/N."]}, "run_times": {"this_property": ["r²SCAN DFPT Γ-point phonons, permittivity and Born charges with their ground state (16 atoms, 72 k-points, further k-points of its own for the field's response): 19 s on 16 vCPUs (AMD EPYC).", "r²SCAN single point with Berry-phase polarisation, 7 runs (16 atoms, 100 k-points): 14 to 20 s each on 4 vCPUs (AMD EPYC), summing to 2.1 min.", "Together these used 13 vCPU-minutes."]}}